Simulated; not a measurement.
{"formula": "Sr2Si", "space_group": "Pnma", "property": "point defect", "of": {"defect": "Al on Si's site"}, "method": {"name": "r²SCAN supercell at one k-point, searched from several starting structures in PBEsol, corrected for its size, and set against HSE06's band edges", "program": "VASP 6.6.1, with our DFT code for the band edges and the permittivity, and pydefect 0.10.1 for the correction", "known_error": "Twenty-four acceptors' levels were 0.26 eV from measured ones on average, and mostly too deep; formation energies were 0.5 eV off for Schottky and Frenkel pairs, nearly all in halides, and a like calculation of neutral oxygen vacancies was 0.8 eV off."}, "notes": ["Charges from +1 to −1 were calculated, in a supercell of 48 atoms whose images lie 12.6 Å apart. There, at one mean-value k-point, away from Γ, VASP relaxed nine defect structures with PBEsol, and then, with r²SCAN, the best at each charge that the defect held. A relaxation stops, often at its first step in the second functional, once it is predicted to gain under 4 meV more in the first or 8 meV in the second, and that gain is counted. One that runs out of steps may have up to 50 meV left. The size correction (after Kumagai and Oba) uses a static permittivity of 22 to 26 by axis.", "Aligned by the mean electrostatic potential, HSE06's valence-band top lies 0.21 eV below r²SCAN's, and its conduction-band bottom 0.01 eV below r²SCAN's, whose gap is 0.62 eV with the supercell's settings. Unless it is said below, a deep level stays put while those edges move, so its depth changes by that edge's shift.", "Each charge's spin was chosen at a k-point that splits degenerate levels, and in PBEsol unless another came close there, so a higher one may be the true one. Only the nearest neighbours are listed, so longer bonds may be left out."], "structure": {"cell": {"a": 8.132, "b": 5.142, "c": 9.58}, "sites": [["Sr", "4c", 0.0187, 0.25, 0.1739], ["Sr", "4c", 0.1506, 0.25, 0.5785], ["Si", "4c", 0.2532, 0.25, 0.8985]], "relaxed_in": "r²SCAN", "starting_structure": "a measured one from the Crystallography Open Database"}, "values": {"host_band_gap_eV": 0.82, "stable_charges": [1, 0, -1], "transition_levels": [{"charges": "+1/0", "above_valence_band_eV": 0.21, "below_conduction_band_eV": 0.6}, {"charges": "0/-1", "above_valence_band_eV": 0.6, "below_conduction_band_eV": 0.22}], "formation_energy_with_fermi_level_at_valence_band_top_eV": {"+1": 0.27, "0": 0.48, "-1": 1.08}, "formation_energy_with_fermi_level_in_mid_gap_eV": 0.48, "growth_for_these_energies": {"favours_the_defect": "most", "chemical_potentials_from_elements_at_0_K_eV": {"Al": -0.52, "Si": -1.39}, "in_equilibrium_with": ["elemental Sr", "solid Sr₈Al₇ from the Materials Project"]}, "unpaired_electrons": {"+1": 2, "0": 1, "-1": 0}, "capture_of_a_carrier": {"charge_before": -1, "captures": "hole", "zero_phonon_line_eV": 0.6, "relaxation_energy_eV": 0.17, "mean_phonon_energy_meV": 18, "huang_rhys_factor": 9.5, "classical_barrier_to_nonradiative_capture_eV": 0.26, "emission_peak_if_radiative_eV": 0.42, "emission_width_at_300_K_eV": 0.23}}, "ground_state": {"method": "r²SCAN", "program": "our DFT code", "energy_above_hull_meV_per_atom": 0, "magnetic_order": "none"}, "notes_on_the_results": {"notes": ["At a charge of −1, it has 9 Sr at 3.20 to 3.78 Å, where Si had 9 Sr at 3.18 to 3.83 Å. At a charge of 0, with one unpaired electron and 44% of the atoms' spin on one Al and one Sr, it has 9 Sr at 3.24 to 3.80 Å, where Si had 9 Sr at 3.18 to 3.83 Å. At a charge of +1, with two unpaired electrons, it has 9 Sr at 3.20 to 3.86 Å, where Si had 9 Sr at 3.18 to 3.83 Å.", "At a charge of −1 the defect can capture a hole from the valence-band top, which frees 0.60 eV. The atoms then move, by 2.0 amu^½ Å in mass-weighted distance, and give 0.17 eV to phonons, so the emission peaks at 0.42 eV. Of that relaxation, 0.07 eV is the correction for the cell's size, mostly for the ions' polarisation beyond it. The motion and its forces are only those within the cell. By the forces that set off that motion, the phonons' mean energy is 18 meV, and so the Huang–Rhys factor is 9.5. That makes the band 0.13 eV wide at half its height in the cold, and 0.23 eV at 300 K. The two states' parabolas cross 0.26 eV up, which is the classical barrier to capture without light. Any error in HSE06's gap passes into these energies. Stiff modes rule the phonons' mean energy, so the Huang–Rhys factor is a lower bound. In our tests in GaN, this method's emission peaks were 0.15 to 0.9 eV too low.", "The remaining notes are on the crystal's structure and ground state.", "At its size, the gap in r²SCAN is typically 20 to 40% too narrow, by our tests, and can be under half the real one."]}, "run_times": {"this_property": ["Our DFT code, r²SCAN single point (12 atoms, 24 k-points): 4 s on 4 vCPUs (Intel Xeon 6975P-C).", "Our DFT code, HSE06 single point with band energies (12 atoms, 54 k-points, bands at 3 k-points): 86 s on 32 vCPUs (AMD EPYC).", "Our DFT code, r²SCAN single point with band energies (12 atoms, 54 k-points, bands at 4 k-points): 6 s on 4 vCPUs (AMD EPYC 9R45).", "Our DFT code, r²SCAN DFPT Γ-point phonons, permittivity and Born charges with their ground state (12 atoms, 108 k-points, further k-points of its own for the field's response): 5.6 min on 4 vCPUs (Intel Xeon 6975P-C).", "pydefect, finite-size charge corrections, 10 runs: 2 to 3 s each on 4 vCPUs (AMD EPYC), summing to 26 s.", "Its runs, timed or not, include those on the perfect crystal, and any on an element, but not those behind its hull of competing phases."]}}